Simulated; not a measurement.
{"material": "amorphous In₆₂Zn₃₈ oxide", "family": "amorphous oxide semiconductors", "design": {"base": "Zn", "second": "In", "second_percent": 62, "third": null, "third_percent": 0, "fourth": null, "fourth_percent": 0}, "nominal_atomic_percent": {"In": 26.84, "O": 56.71, "Zn": 16.45}, "method": "One cell of this glass, which learned potentials quenched from the melt and DFT then relaxed. One cell's values scatter about the glass's. Springs kept the hot anions from pairing. So fast a quench leaves more disorder than a real glass has, and the composition may really crystallise or unmix. VASP then calculated the cells in r²SCAN+rVV10 at one k-point, without spin. A cell counts as relaxed if no force is over 0.15 eV/Å. A learned potential proposes how the ions follow a strain or a field, and directions in which it slides are pinned. That can leave one cell's modulus a fifth too high. The moduli are Voigt's averages, an upper bound. Neighbours are counted within 1.32 times the cation's usual distance to its three nearest anions, and their means are over the cations. The mean bond length averages each kind of bond's median. The formation energy is from the elements' crystals and molecules, whose runs had their own cutoff and k-meshes, with no correction. The electrons' responses are plain r²SCAN's. The spectrum is of independent electrons on a finer mesh, with the empty bands raised by HSE06's shift. Tauc's line is fitted where α is 30,000 to 200,000 per cm, and no gap is given where it ends well below the cells' lowest transitions. The index is at 633 nm, from ε∞ in a finite field, with that spectrum's dispersion.", "check_against_measurements": {"summary": "Against measurements on dense films and bulk glasses of oxides and oxynitrides, this method's mean error, and its root-mean-square error in a change, were: density 1% low and 5% (45 cases); Young's modulus 18% low and 21% (29 cases); index 1% high and 3% (34 cases); dielectric constant κ 3% low and 37% (76 cases); Tauc gap 13% low and 23% (31 cases, and 1 with no value). Over amorphous materials of all sorts, they were 1% high and 2% for 50 bond lengths, and 1% high and 13% for 53 coordination numbers. No formation energy or thermal conductivity was compared.", "properties": {"density": {"bar": "met", "least_change_taken_as_resolved": "12%"}, "Young's modulus": {"bar": "missed, with an error in a change of 21% (23% among films), against a bar of 11% and 64% for predicting no change", "least_change_taken_as_resolved": "26%"}, "refractive index": {"bar": "missed, with an error in a change of 4.1% among films, against a bar of 3.5% and 19% for predicting no change", "least_change_taken_as_resolved": "7%"}, "dielectric constant κ": {"bar": "missed, with an error in a change of 37% (45% among films), against a bar of 15% and 90% for predicting no change", "least_change_taken_as_resolved": "57%"}, "mean bond length": {"bar": "missed, with an error in a change of 2.7% among films, against a bar of 2% and 22% for predicting no change", "least_change_taken_as_resolved": "4%"}, "mean coordination number": {"bar": "missed, with an error in a change of 13% (15% among films), against a bar of 10% and 69% for predicting no change", "least_change_taken_as_resolved": "17%"}}}, "atoms_in_the_cell": {"In": 26, "O": 55, "Zn": 16}, "density_g_per_cm3": 6.38, "youngs_modulus_gpa": 110.491, "mean_coordination": 5.071, "mean_bond_length_angstrom": 2.097, "formation_energy_ev_per_atom": -1.699, "bulk_modulus_gpa": 118.728, "shear_modulus_gpa": 41.078, "failures": [], "structure_from_the_learned_potential": {"cubic_cell_side_angstrom": 10.875, "positions_angstrom": {"In": [[3.36, 8.678, 10.326], [1.359, 10.313, 4.641], [6.487, 7.853, 0.887], [5.322, 5.632, 6.243], [9.424, 10.608, 2.011], [6.035, 8.853, 8.582], [6.534, 2.837, 4.873], [7.876, 2.613, 2.05], [4.642, 2.994, 7.318], [4.922, 10.686, 5.456], [8.713, 3.578, 7.266], [1.257, 8.272, 1.952], [7.697, 0.564, 7.427], [1.129, 2.519, 2.142], [9.51, 5.732, 1.133], [3.132, 2.596, 4.398], [8.176, 6.626, 8.733], [2.48, 7.942, 6.665], [3.161, 5.578, 1.682], [0.714, 6.947, 9.914], [3.539, 10.806, 2.215], [9.994, 2.29, 4.606], [10.387, 3.218, 9.954], [5.361, 0.642, 10.372], [0.675, 5.51, 4.378], [6.805, 8.102, 5.42]], "O": [[6.969, 10.716, 9.297], [6.686, 6.126, 4.573], [3.941, 4.397, 0.076], [7.71, 8.225, 9.94], [3.101, 10.069, 6.236], [8.378, 4.687, 9.098], [8.455, 1.865, 5.971], [10.145, 1.685, 2.575], [0.225, 5.079, 10.688], [2.746, 9.182, 3.341], [8.699, 2.113, 8.835], [9.846, 6.112, 3.215], [8.381, 3.539, 3.918], [7.986, 8.881, 2.152], [7.438, 6.025, 1.236], [5.622, 9.197, 4.064], [0.293, 0.949, 5.782], [9.229, 9.899, 7.806], [2.914, 2.039, 6.453], [4.305, 10.017, 9.058], [2.009, 0.999, 3.321], [1.166, 2.259, 0.045], [4.673, 1.079, 3.8], [0.158, 3.562, 7.988], [4.273, 7.374, 5.682], [6.738, 4.041, 6.702], [1.523, 6.129, 6.149], [9.785, 4.835, 5.919], [1.928, 6.536, 3.088], [2.394, 7.11, 0.454], [2.102, 9.917, 0.658], [5.28, 9.805, 1.06], [4.853, 6.77, 2.25], [9.029, 3.618, 0.677], [10.189, 6.933, 8.206], [5.107, 7.433, 10.055], [5.852, 1.451, 6.454], [3.861, 1.424, 0.805], [7.709, 0.708, 2.816], [4.597, 3.846, 5.23], [8.831, 7.859, 5.228], [4.269, 4.959, 7.936], [10.477, 7.645, 0.694], [6.062, 3.564, 2.803], [2.972, 3.592, 2.455], [6.436, 2.313, 0.331], [4.111, 1.869, 8.997], [2.16, 7.891, 8.731], [1.301, 0.578, 8.566], [0.689, 9.019, 6.19], [6.642, 7.109, 7.411], [0.889, 3.449, 4.153], [9.979, 10.765, 0.043], [10.758, 9.418, 3.174], [6.45, 9.754, 6.685]], "Zn": [[9.872, 8.264, 6.741], [3.003, 2.717, 10.35], [8.509, 5.458, 4.607], [4.104, 7.81, 3.762], [0.238, 5.38, 7.309], [1.163, 2.181, 7.16], [4.799, 3.014, 1.48], [6.28, 5.489, 2.746], [7.543, 3.249, 10.051], [9.293, 8.03, 3.362], [3.144, 0.328, 7.913], [0.09, 10.583, 7.37], [8.779, 9.891, 9.775], [6.474, 10.189, 2.651], [4.503, 5.665, 9.63], [0.955, 0.248, 10.464]]}}, "structure_relaxed_by_dft": {"cubic_cell_side_angstrom": 10.853, "positions_angstrom": {"In": [[3.366, 8.663, 10.319], [1.351, 10.301, 4.633], [6.465, 7.833, 0.892], [5.315, 5.619, 6.234], [9.393, 10.59, 2.018], [6.028, 8.837, 8.559], [6.513, 2.813, 4.851], [7.862, 2.619, 2.045], [4.622, 2.984, 7.301], [4.911, 10.663, 5.441], [8.697, 3.573, 7.246], [1.249, 8.257, 1.958], [7.689, 0.558, 7.409], [1.11, 2.529, 2.13], [9.499, 5.712, 1.122], [3.118, 2.597, 4.383], [8.16, 6.612, 8.736], [2.484, 7.937, 6.653], [3.157, 5.567, 1.676], [0.718, 6.943, 9.892], [3.529, 10.788, 2.211], [9.973, 2.299, 4.6], [10.375, 3.203, 9.932], [5.346, 0.643, 10.344], [0.684, 5.507, 4.377], [6.778, 8.079, 5.403]], "O": [[6.956, 10.699, 9.279], [6.661, 6.108, 4.565], [3.937, 4.38, 0.076], [7.69, 8.209, 9.933], [3.091, 10.044, 6.213], [8.353, 4.67, 9.084], [8.431, 1.852, 5.948], [10.117, 1.68, 2.573], [0.241, 5.07, 10.656], [2.734, 9.171, 3.34], [8.697, 2.096, 8.807], [9.845, 6.087, 3.195], [8.365, 3.547, 3.91], [7.961, 8.874, 2.148], [7.434, 6.011, 1.237], [5.604, 9.18, 4.049], [0.282, 0.948, 5.773], [9.203, 9.859, 7.791], [2.91, 2.024, 6.431], [4.297, 9.994, 9.03], [2.001, 1.006, 3.307], [1.162, 2.249, 0.043], [4.677, 1.089, 3.784], [0.165, 3.556, 7.972], [4.281, 7.369, 5.679], [6.722, 4.027, 6.685], [1.538, 6.124, 6.144], [9.778, 4.822, 5.902], [1.949, 6.535, 3.101], [2.387, 7.099, 0.46], [2.094, 9.896, 0.663], [5.252, 9.776, 1.045], [4.85, 6.763, 2.231], [9.035, 3.608, 0.682], [10.167, 6.917, 8.2], [5.101, 7.417, 10.032], [5.835, 1.442, 6.447], [3.848, 1.419, 0.798], [7.682, 0.722, 2.832], [4.58, 3.847, 5.214], [8.801, 7.793, 5.206], [4.241, 4.946, 7.916], [10.451, 7.634, 0.695], [6.045, 3.554, 2.796], [2.955, 3.596, 2.448], [6.434, 2.293, 0.338], [4.106, 1.867, 8.979], [2.161, 7.89, 8.716], [1.293, 0.578, 8.547], [0.684, 8.995, 6.171], [6.631, 7.084, 7.398], [0.89, 3.446, 4.15], [9.95, 10.764, 0.051], [10.728, 9.404, 3.177], [6.449, 9.732, 6.662]], "Zn": [[9.851, 8.226, 6.71], [2.986, 2.717, 10.319], [8.495, 5.468, 4.604], [4.081, 7.786, 3.75], [0.248, 5.372, 7.303], [1.159, 2.175, 7.142], [4.784, 3.003, 1.481], [6.269, 5.473, 2.746], [7.533, 3.219, 10.023], [9.273, 8.0, 3.34], [3.136, 0.325, 7.895], [0.084, 10.55, 7.356], [8.767, 9.866, 9.765], [6.448, 10.182, 2.646], [4.491, 5.651, 9.609], [0.952, 0.24, 10.444]]}}, "run_times": ["melt and quench on the learned potential PET-MAD-S 1.6 (with VASP's single points, to correct its pressure), 4 runs (97 atoms): 2,815 to 4,281 s each on 16 vCPUs (AMD EPYC, Intel Xeon).", "r²SCAN+rVV10 relaxation in VASP, 6 runs (97 atoms): 773 to 3,843 s each on 16 vCPUs (AMD EPYC, Intel Xeon).", "r²SCAN response to a field in VASP, 4 runs (97 atoms): 2,979 to 3,951 s each on 16 vCPUs (AMD EPYC, Intel Xeon).", "r²SCAN+rVV10 force constants in VASP, 4 runs (97 atoms): 1,515 to 5,203 s each on 16 vCPUs (AMD EPYC, Intel Xeon).", "r²SCAN+rVV10 elastic constants in VASP, 6 runs (97 atoms): 2,297 to 3,698 s each on 16 vCPUs (AMD EPYC, Intel Xeon).", "HSE06 levels in VASP, 4 runs (97 atoms): 261 to 510 s each on 16 vCPUs (AMD EPYC, Intel Xeon).", "r²SCAN optical spectrum in VASP, 4 runs (97 atoms): 1,716 to 2,182 s each on 16 vCPUs (AMD EPYC, Intel Xeon).", "melt and quench on the learned potential PET-MAD-S 1.6, 2 runs (97 atoms): 3,447 to 5,410 s each on 16 vCPUs (AMD EPYC, Intel Xeon)."]}